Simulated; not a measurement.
{"formula": "Sc2NbC2", "space_group": "C2/c", "property": "Bader charges", "method": {"name": "r²SCAN, with Bader's analysis of the density", "program": "our DFT code", "known_error": "In our tests on over 100 crystals, our DFT code's and VASP's mean charges of an element differed by 0.01 e in the median, and by about 0.3 e at most, in perchlorates, where our DFT code's match a calculation with all the electrons."}, "notes": ["A Bader charge is not an oxidation state: in a salt it's usually smaller, and in an alloy it also counts how the atoms share the space.", "Our own script averages the atoms' charges, and gives any maximum of the density on a bond between two like atoms of a non-metal or metalloid to those atoms.", "Electrons between the atoms, as in an electride, count as an atom's unless the density has a maximum there."], "structure": {"cell": {"a": 5.598, "b": 9.801, "c": 5.625, "beta": 108.02}, "sites": [["Sc", "4e", 0, 0.0794, 0.25], ["Sc", "4e", 0, 0.7577, 0.25], ["Nb", "4e", 0, 0.4422, 0.25], ["C", "8f", 0.2338, 0.4203, 0.9968]], "relaxed_in": "r²SCAN", "starting_structure": "a calculated one from the Alexandria database"}, "values": {"mean_charges_e": {"Sc": 1.59, "Nb": 0.94, "C": -2.06}, "mean_basin_volumes_Å3": {"Sc": 11.3, "Nb": 19.7, "C": 15.6}}, "ground_state": {"method": "r²SCAN", "program": "our DFT code", "energy_above_hull_meV_per_atom": 28, "magnetic_order": "none"}, "notes_on_the_results": {"notes": ["The remaining notes are on the crystal's structure and ground state.", "The crystal lies 28 meV per atom above another structure of this formula, one from our own calculations in space group P-3m1."]}, "run_times": {"this_property": ["Our DFT code, r²SCAN single point with Bader charges (10 atoms, 600 k-points): 11 s on 16 vCPUs (AMD EPYC)."]}}